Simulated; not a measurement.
{"formula": "GaSb", "space_group": "F-43m", "property": "the elastic constants, and the bulk, shear and Young's moduli", "method": {"name": "small strains, starting from the crystal as relaxed in rVV10", "program": "VASP 6.6.1", "run_in": "rVV10", "as_run": ["VASP strained the relaxed crystal, in rVV10."], "in_general": "The cell is strained slightly along each independent direction, its atoms are relaxed, and the elastic constants are read from the stresses, in the ground state's own method and magnetic order. The moduli are Hill's means for a dense polycrystal at 0 K. They say how a perfect crystal gives at first, and nothing of when it yields or breaks. Our DFT code, VASP or ABINIT gives the forces and stresses, and our own scripts fit the constants to them. Outside our DFT code they also relax the atoms, and they correct VASP's stress for its cutoff."}, "notes": ["VASP strained the relaxed crystal, in rVV10."], "values": {"bulk_modulus_in_GPa": 44, "shear_modulus_in_GPa": 27, "Young's_modulus_in_GPa": 67}, "structure": {"cell": {"a": 6.249}, "sites": [["Ga", "4a", 0, 0, 0], ["Sb", "4c", 0.25, 0.25, 0.25]], "relaxed_in": "rVV10", "starting_structure": "a calculated one from the Materials Project"}, "notes_on_the_results": {"notes": ["Elastic constants in GPa (atoms relaxed under strains of about 2%): C₁₁ = 68.6, C₁₂ = 31.0, C₄₄ = 34.7.", "A polycrystal, by Hill's mean: bulk modulus 43.6 GPa, shear modulus 27.1 GPa, Young's modulus 67.4 GPa, Poisson's ratio 0.24."]}, "run_times": {"this_calculation": ["The learned potential PET-OMat, finite-difference Hessian to precondition DFT's relaxation, 2 runs (2 atoms): 11 s each on 4 vCPUs (AMD EPYC).", "VASP, rVV10 relaxation in a fixed cell for the elastic constants, 2 runs (2 atoms, 19×19×19 k-mesh, 2 steps): 3.3 to 4.7 min each on 16 vCPUs (AMD EPYC).", "Together these used 2.2 vCPU-hours."]}}